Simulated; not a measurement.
{"formula": "CeVO4", "space_group": "I4_1/amd", "property": "relaxed structure and ground state", "method": {"name": "r²SCANh", "program": "dft", "in_general": "The crystal is relaxed with density functional theory in a plane-wave PAW code, using r²SCANh, a hybrid of r²SCAN with a tenth of exact exchange, with spin. DFT starts from a learned potential's guess (PET-MAD or PET-OMat) where that lies near the starting structure, and from the starting structure too where the guess goes far. A few collinear magnetic orders are tried wherever a moment survives, and the relaxation keeps the starting symmetry unless such an order lowers it. All this is at 0 K, for perfectly ordered crystals, without zero-point energy, spin–orbit coupling, a Hubbard U or long-range dispersion forces. Here r²SCAN relaxes each crystal first and searches its magnetic orders. r²SCANh then relaxes it again on a coarser k-mesh, and its energy is corrected to the usual mesh by the change that r²SCAN shows between the two. That leaves an error of about 2 meV per atom in an insulator, and up to 20 in a metal. Where both functionals give a crystal no moments and a gap of over 0.15 eV, and r²SCAN shows that the coarser mesh displaces its structure, that is corrected in the same way.", "caveats": ["Elemental Ce has several states of the f electrons in r²SCANh, and we haven't checked that the lowest is found. So a formation energy is less sure than usual."]}, "notes": ["Ce's 4f electrons are in the valence. Functionals often place such levels poorly, and we haven't tested r²SCANh on them.", "Elemental Ce has several states of the f electrons in r²SCANh, and we haven't checked that the lowest is found. So a formation energy is less sure than usual."], "caution": "Some of these results are doubtful; see the notes after them.", "structure": {"origin_choice": 2, "cell": {"a": 7.381, "c": 6.489}, "sites": [["Ce", "4a", 0, 0.75, 0.125], ["V", "4b", 0, 0.25, 0.375], ["O", "16h", 0, 0.0722, 0.2077]], "relaxed_in": "r²SCANh", "starting_structure": "a measured one from the Crystallography Open Database", "before_relaxation": {"space_group": "I4_1/amd", "origin_choice": 2, "cell": {"a": 7.383, "c": 6.485}, "sites": [["Ce", "4a", 0, 0.75, 0.125], ["V", "4b", 0, 0.25, 0.375], ["O", "16h", 0, 0.0717, 0.2066]]}}, "values": {"volume_Å3_per_atom": 14.73, "density_g_per_cm3": 4.79, "band_gap_eV": 1.24, "magnetic_order": "antiferromagnetic", "net_spin_moment_μB_per_formula_unit": 0.0, "largest_atomic_spin_moment_μB": 0.94}, "measured": ["Measured at an unlisted temperature: a = 7.383 Å and c = 6.485 Å (Zeitschrift für Naturforschung B 45, 598, 1990; COD 7223689). The relaxed volume is the same. In the measured cell, the relaxed fractional coordinates put every atom within 0.01 Å of its measured place."], "notes_on_the_results": {"notes": ["Relaxed CeVO₄: space group I4_1/amd, 12 atoms in the primitive cell, 14.73 Å³ per atom, 4.79 g/cm³", "Neighbours: Ce has 8 O (4 at 2.44 and 4 at 2.53 Å) [distorted CeO₈ triangular dodecahedron]. V has 4 O at 1.70 Å [VO₄ tetrahedron, angles 101 to 114°]. O has 1 V at 1.70 Å and 2 Ce at 2.44 and 2.53 Å. The shortest Ce–V distance is 3.24 Å.", "Formation energy: −3.316 eV per atom, from double hcp Ce (space group P6_3/mmc, ferrimagnetic in the lowest state that our search found in r²SCANh; r²SCANh puts this form 228 meV per atom lower than fcc Ce), bcc V (space group Im-3m) and O₂ molecules.", "Magnetism: antiferromagnetic, with no net moment. Spins are opposed in 1/4 of the Ce–Ce pairs at 4.03 Å. The spins form (101) layers 1.2 to 3.7 Å apart, two up and two down. The moments within atomic spheres, whose radii are about 0.4 of each atom's shortest bond and so grow with it, are Ce ±0.94 μB. r²SCAN's lowest order has no gap, so the orders were also searched in r²SCAN with a U, and its best with opposed spins was then relaxed in r²SCANh, as were parallel spins. In r²SCANh it lies 55 meV per Ce below them.", "The d or f electrons can settle in several states. Started from orbitals that a U had ordered, they end 9 meV per atom lower than from the usual start, before r²SCANh moves any atom, and that state is given. The U itself isn't in the result.", "r²SCANh began from r²SCAN's result, and ran on a coarser k-mesh. r²SCAN makes this crystal a metal, unlike r²SCANh, so it can't correct the energy for that mesh, which may leave it off by a few meV per atom.", "r²SCAN had relaxed the crystal to 14.70 Å³ per atom.", "Band gap (r²SCANh): 1.24 eV on the run's own k-mesh. The search for edges between its points didn't find this state of the orbitals again, so the gap may be smaller."], "on_the_method": {"caveats": ["The search for edges between its points didn't find this state of the orbitals again, so the gap may be smaller."]}}, "run_times": {"this_calculation": ["r²SCAN single point, 12 runs: from 7 s (12 atoms, 5×5×5 k-mesh, light settings) to 2.1 min (24 atoms, 48 k-points, spin-polarised, light settings) on 4 vCPUs, summing to 7.4 min.", "r²SCAN single point, 10 runs (spin-polarised): from 19 s (12 atoms, 8×8×8 k-mesh) to 6.5 min (24 atoms, 250 k-points) on 16 vCPUs, summing to 19 min.", "r²SCAN relaxation, 3 runs (spin-polarised): from 49 s (12 atoms, 6×6×6 k-mesh, 5 steps) to 7.4 min (24 atoms, 108 k-points, 6 steps) on 16 vCPUs, summing to 11 min.", "r²SCAN relaxation (24 atoms, 250 k-points, spin-polarised, 7 steps): 5.5 min on 32 vCPUs (AMD EPYC).", "r²SCAN+U single point, 13 runs: from 9 s (12 atoms, 32 k-points, light settings) to 1.9 min (12 atoms, 6×6×6 k-mesh, spin-polarised) on 4 vCPUs (AMD EPYC), summing to 9.3 min.", "r²SCAN+U search for the lowest filling of the orbitals, 2 runs (12 atoms, 3×3×3 k-mesh, spin-polarised, light settings): 15 to 92 s each on 4 vCPUs (AMD EPYC).", "r²SCANh single point, 7 runs (spin-polarised): from 48 s (12 atoms, 4×4×4 k-mesh) to 21 min (24 atoms, 48 k-points) on 16 vCPUs, summing to 59 min.", "PBEsol+U single point, 6 runs (spin-polarised): from 7 s (12 atoms, 3×3×3 k-mesh) to 35 s (24 atoms, 9 k-points) on 4 vCPUs (AMD EPYC), summing to 1.7 min.", "PBEsol+U search for the lowest filling of the orbitals, 3 runs (spin-polarised, light settings): from 40 s (12 atoms, 3×3×3 k-mesh) to 2.7 min (24 atoms, 9 k-points) on 4 vCPUs (AMD EPYC), summing to 5.1 min.", "r²SCANh relaxation, 4 runs (spin-polarised): from 3.0 min (12 atoms, 4×4×4 k-mesh, 5 steps) to 29 min (24 atoms, 32 k-points, 6 steps) on 16 vCPUs (AMD EPYC), summing to 72 min.", "r²SCAN single point with band energies, 2 runs (24 atoms, 256 k-points, spin-polarised): 15 min (bands at 34 k-points) and 40 min (bands at 208 k-points) on 16 vCPUs (AMD EPYC).", "r²SCANh single point with band energies (24 atoms, 48 k-points, bands at 2 k-points, spin-polarised): 22 min on 16 vCPUs (AMD EPYC).", "Together these used 68 vCPU-hours."]}}